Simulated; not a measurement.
{"formula": "Ag7Zn", "space_group": "Fm-3m", "property": "optical response and colour of a metal", "method": {"name": "r²SCAN", "program": "dft", "known_error": "In our tests on 21 metals, its reflectance near 633 nm missed the measured one by 4 percentage points in the median, but by 19 to 28 in copper, TiN and AuAl₂, and in an earlier test by 38 in VN."}, "notes": ["The spectrum is that of independent particles, without local fields or spin–orbit coupling. The free electrons' damping isn't calculated, but taken as 0.1 eV. The transitions between bands are smeared by 0.1 eV, and their lifetimes, which would smooth peaks and dips, are left out.", "A reflectance is a flat surface's at normal incidence, and the colour is that of its mirror reflection in daylight. They and ε are means over polarisations. The film is free-standing and has that mean ε, and the sunlight is AM1.5G. The sphere is far smaller than the wavelength, and a value for a range is a mean over photon energy.", "r²SCAN puts the filled d bands of Ag too high, so any transitions from them begin too low, in a true metal by some tenths of an eV.", "The lowest plasmon is taken as the first energy at which ε₁ rises through zero with an ε₂ under 2, or under 5 if that zero is sharp."], "structure": {"cell": {"a": 8.147}, "sites": [["Ag", "4a", 0, 0, 0], ["Ag", "24d", 0, 0.25, 0.25], ["Zn", "4b", 0.5, 0.5, 0.5]], "relaxed_in": "r²SCAN", "starting_structure": "a calculated one from the Alexandria database"}, "values": {"unscreened_plasma_energy_of_free_electrons_eV": 8.17, "lowest_plasmon_eV": null, "interband_onset_eV": null, "reflectance_percent": {"450 nm": 70, "550 nm": 92, "633 nm": 93, "650 nm": 94}, "permittivity_at_633_nm": {"ε1": -18, "ε2": 2.9}, "interband_ε2": {"0.5 eV": 81, "0.75 eV": 29, "1 eV": 11, "1.25 eV": 5.7, "1.5 eV": 3.5, "2 eV": 1.9, "3 eV": 3.1, "5 eV": 3.9}, "plasmonic_quality_−ε1/ε2_at_633_nm": 6.4, "colour_CIELAB": {"L*": 96, "a*": -5, "b*": 14, "C*": 15}, "sunlight_absorbed_by_an_opaque_piece_percent": 11, "daylight_through_a_10_nm_film_percent": 53, "absorption_of_a_small_sphere_in_water_um2_per_um3": {"400 to 700 nm": 35, "700 to 1350 nm": 0.71}, "mean_interband_ε2_from_800_to_2500_nm": 20}, "ground_state": {"method": "r²SCAN", "program": "dft", "energy_above_hull_meV_per_atom": 12, "magnetic_order": "none"}, "notes_on_the_results": {"notes": ["The mean ε₁ first rises through zero at 3.53 eV, but with an ε₂ of 3.8 that is too damped to count as a plasmon. With such a loss a zero counts only if its width is under a fifth of its energy, and this one's width is 2.23 eV. The mean ε has no plasmon up to 23 eV.", "Up to 8 eV, the mean ε₂ of the transitions between bands has local peaks of 3.3 at 2.9 eV and 5.5 at 3.8 eV. It is already over 1 at 0.3 eV, the lowest energy that is looked at, so no onset is given.", "Between 0.5 and 5 eV, a small sphere of it in water absorbs with its most prominent peak at 3.20 eV, where its cross-section for each volume is 160 μm² per μm³ and ε is −3.3 + 2.1i. The sphere's plasmon needs ε₁ near −3.5 and a small ε₂."]}, "run_times": {"this_property": ["r²SCAN single point with independent-particle optics (8 atoms, 432 k-points, 115 bands, k·p interpolation between the k-points): 34 s on 4 vCPUs (AMD EPYC)."]}}